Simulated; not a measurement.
{"formula": "GdVO4", "space_group": "P4/nbm", "property": "altermagnetism and spin splitting", "method": {"name": "r²SCAN", "program": "dft", "known_error": "Its classing of a given order agreed with a second analysis for all 137 antiferromagnets in our tests, so it is as sure as the calculated order and structure."}, "notes": ["These values belong to the calculated collinear order, which may well not be the real one, and another order would have others.", "In the calculated order, spins are opposed in all of the Gd–Gd pairs at 3.90 Å and in none at 4.75 Å. The real crystal's pattern can be another.", "The remaining notes are on the crystal's structure and ground state.", "The gap in r²SCAN is typically 20 to 30% too narrow, by our tests.", "r²SCAN can choose the wrong magnetic order, or give one to a crystal that really has none."], "values": {"is_altermagnet": false, "largest_spin_moment_within_a_sphere_μB": 6.9}, "structure": {"origin_choice": 2, "cell": {"a": 5.521, "c": 4.753}, "sites": [["Gd", "2a", 0.25, 0.25, 0], ["V", "2d", 0.75, 0.25, 0.5], ["O", "8m", 0.0815, 0.9185, 0.2641]], "relaxed_in": "r²SCAN", "starting_structure": "a calculated one from the Open Quantum Materials Database"}, "ground_state": {"method": "r²SCAN", "program": "dft", "energy_above_hull_meV_per_atom": 75, "magnetic_order": "antiferromagnetic"}, "notes_on_the_results": {"notes": ["It isn't an altermagnet, since an inversion takes one spin's atoms to the other's, which makes the two spins' bands the same at every k-point. None of the orders that were searched is one.", "The remaining notes are on the crystal's structure and ground state.", "The crystal's relaxation began in space group P2/c with 12 atoms in the primitive cell, and ended within 0.03 Å of the higher symmetry of space group P4/nbm.", "The crystal lies 75 meV per atom above another structure of this formula, a measured one (COD 1527824) in space group I4_1/amd."]}}